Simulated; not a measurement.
{"formula": "C16H16O5S", "space_group": "P-1", "property": "point defect", "of": {"defect": "C vacancy", "site": ["C", "2i", 0.4426, 0.2631, 0.4539]}, "method": {"name": "r²SCAN+rVV10 supercell at one k-point, searched from several starting structures in PBEsol, corrected for its size, and set against HSE06's band edges", "program": "VASP 6.6.1, with our DFT code for the band edges and the permittivity, and pydefect 0.10.1 for the correction"}, "notes": ["Only the nearest neighbours are listed, so longer bonds may be left out.", "The remaining notes are on the crystal's structure and ground state.", "In a crystal of molecules, the gap in r²SCAN+rVV10 was typically 35 to 45% narrower than by G₀W₀ in our tests."], "caution": "Some of these results are doubtful; see the notes after them.", "values": {"stable_charges": null, "transition_levels": null, "formation_energy_with_fermi_level_at_valence_band_top_eV": null, "formation_energy_with_fermi_level_in_mid_gap_eV": null}, "structure": {"cell": {"a": 8.413, "b": 9.443, "c": 9.797, "alpha": 75.25, "beta": 84.42, "gamma": 70.13}, "sites": [["C", "2i", 0.0126, 0.0578, 0.2875], ["C", "2i", 0.0385, 0.0155, 0.797], ["C", "2i", 0.0293, 0.5796, 0.1916], ["C", "2i", 0.046, 0.7752, 0.5426], ["C", "2i", 0.1036, 0.8525, 0.6301], ["C", "2i", 0.1597, 0.503, 0.0946], ["C", "2i", 0.2089, 1.0005, 0.7985], ["C", "2i", 0.2156, 0.3415, 0.1167], ["C", "2i", 0.2288, 0.5889, 0.9824], ["C", "2i", 0.2756, 0.8398, 0.6318], ["C", "2i", 0.3275, 0.9141, 0.7166], ["C", "2i", 0.3356, 0.2666, 0.0288], ["C", "2i", 0.3502, 0.5158, 0.8937], ["C", "2i", 0.364, 0.3372, 0.5735], ["C", "2i", 0.4017, 0.3555, 0.917], ["C", "2i", 0.4426, 0.2631, 0.4539], ["H", "2i", -0.0347, 0.701, 0.1424], ["H", "2i", 0.0538, 0.9164, 0.1398], ["H", "2i", 0.0648, 0.4791, 0.7786], ["H", "2i", 0.0878, 0.5752, 0.2883], ["H", "2i", 0.1451, 0.0449, 0.2928], ["H", "2i", 0.1412, 0.7183, 0.4706], ["H", "2i", 0.1639, 0.2746, 0.2051], ["H", "2i", 0.1883, 0.7142, 0.9641], ["H", "2i", 0.2519, 0.0557, 0.865], ["H", "2i", 0.2286, 0.3563, 0.5776], ["H", "2i", 0.3772, 0.1414, 0.0466], ["H", "2i", 0.4068, 0.5815, 0.8085], ["H", "2i", 0.3802, 0.3348, 0.3548], ["H", "2i", 0.3899, 0.4449, 0.5645], ["H", "2i", 0.4283, 0.1488, 0.474], ["H", "2i", 0.459, 0.9038, 0.721], ["O", "2i", 0.0983, 0.2287, 0.453], ["O", "2i", 0.3536, 0.888, 0.1215], ["O", "2i", 0.3711, 0.632, 0.2823], ["O", "2i", 0.3827, 0.7495, 0.5522], ["O", "2i", 0.4342, 0.2263, 0.7038], ["S", "2i", 0.4522, 0.7371, 0.1983]], "relaxed_in": "r²SCAN+rVV10", "starting_structure": "a measured one from the Crystallography Open Database"}, "ground_state": {"method": "r²SCAN+rVV10", "program": "our DFT code", "energy_above_hull_meV_per_atom": 226, "magnetic_order": "none"}, "notes_on_the_results": {"notes": ["Charges from +2 to −2 were calculated, in a supercell of 76 atoms whose images lie 8.4 Å apart. There, at one mean-value k-point, away from Γ, VASP relaxed 17 defect structures with PBEsol, and then, with r²SCAN+rVV10, the best at each charge that the defect held. A relaxation stops, often at its first step in the second functional, once it is predicted to gain under 4 meV more in the first or 8 meV in the second, and that gain is counted. One that runs out of steps may have up to 50 meV left. The size correction (after Kumagai and Oba) uses a static permittivity of 3.1 to 3.7 by axis. Of two sites it is on the one that is lowest at a charge of 0, by 0.55 eV in PBEsol. Its other charges were started only there, and on another site its levels may differ. Of the 16 sites that C has, only three were calculated.", "The band edges are HSE06's, by our DFT code, 3.8 eV apart. Aligned by the mean electrostatic potential, HSE06's valence-band top lies 0.40 eV below r²SCAN+rVV10's, and its conduction-band bottom 0.44 eV above r²SCAN+rVV10's, whose gap is 2.96 eV with the supercell's settings. Unless it is said below, a deep level stays put while those edges move, so its depth changes by that edge's shift.", "The defect's levels aren't settled, since at a charge of −2 the whole cell rearranged.", "The study goes on without counting those runs of the defect, so none of the numbers below is settled. The states that are counted give no level in the gap.", "At a charge of 0, one H atom nearby moves 2.4 Å, into the empty site, and then has 1 C at 1.09 Å, while 2 other H atoms move 1.6 to 1.8 Å, and 4 atoms have between them formed 1 H–O bond of 0.97 Å and 1 C–H bond of 1.09 Å.", "Formation energy, not settled: −0.34 eV with the Fermi level in mid-gap (−0.34 eV at the valence-band top and −0.34 eV at the conduction-band bottom), with a chemical potential, counted from the element at 0 K, of 0.00 eV for C, in equilibrium with elemental C and solid CH₄ from the Materials Project. By these energies the crystal can't form from H₂ and O₂ at 1000 K and 1 bar (−0.71 eV for H and −1.10 eV for O), so, of the growths that its competing phases allow, the one that needs the least of those gases is taken, whether or not it is the best. Where the energy is below zero, the defect would form until it had moved the Fermi level. These energies put the crystal 226 meV per atom above its competing phases of other formulas, so it is taken as level with them, which narrows the chemical potentials' range or fixes them.", "At a charge of −2 at least one starting structure didn't settle, or rearranged the whole cell, and is left out. It didn't settle on every site, so a lower one may have been missed.", "These further numbers aren't settled. Another state at a charge of −2 isn't counted, since the whole cell rearranged. If it is counted, then by r²SCAN+rVV10's own states, at +2, +1, 0, −1 and −2, the uncounted state at a charge of −2 misses being stable by 1.75 eV."], "on_the_method": {"known_error": "This sort of defect wasn't checked systematically, but donors' levels deeper than 0.1 eV were 0.4 eV from measured ones on average, and anion vacancies' 0.6 eV; formation energies were 0.5 eV off for Schottky and Frenkel pairs, nearly all in halides, and a like calculation of neutral oxygen vacancies was 0.8 eV off."}}, "run_times": {"this_property": ["Our DFT code, r²SCAN single point, 2 runs (76 atoms): 13 s (18 k-points) and 48 s (64 k-points) on 16 vCPUs (Intel Xeon).", "Our DFT code, r²SCAN single point with band energies, 3 runs (76 atoms): from 34 s (18 k-points, bands at 52 k-points) to 53 s (18 k-points, bands at 68 k-points) on 16 vCPUs (Intel Xeon), summing to 2.0 min.", "Our DFT code, HSE06 single point with band energies (76 atoms, 12 k-points, bands at 2 k-points): 2.9 min on 32 vCPUs (Intel Xeon).", "Our DFT code, r²SCAN DFPT Γ-point phonons, permittivity and Born charges with their ground state (76 atoms, 24 k-points, further k-points of its own for the field's response): 7.8 min on 16 vCPUs (Intel Xeon).", "pydefect, finite-size charge corrections, 20 runs: 2 to 3 s each on 4 vCPUs, summing to 45 s.", "Its runs, timed or not, include those on the perfect crystal, and any on an element, but not those behind its hull of competing phases."]}}